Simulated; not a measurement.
{"formula": "BaSi(PO4)2", "space_group": "C2/m", "property": "point defect", "of": {"defect": "Mn on Si's site"}, "method": {"name": "HSE06 supercell at one k-point, with the atoms held where r²SCAN left them after a search in PBEsol, and corrected for its size", "program": "VASP 6.6.1, with our DFT code for the band gap and the permittivities, and pydefect 0.10.1 for the correction", "known_error": "Twelve levels of V to Ni in five semiconductors, none an oxide or halide, lay 0.2 eV too near the valence band on average and up to 0.75."}, "notes": ["Charges from +3 to −3 were calculated, in a supercell of 96 atoms whose images lie 10.5 Å apart. There, at one mean-value k-point, away from Γ, VASP relaxed 40 defect structures with PBEsol, and then, with r²SCAN, the best at each charge that the defect held. A relaxation stops, often at its first step in the second functional, once it is predicted to gain under 4 meV more in the first or 8 meV in the second, and that gain is counted. One that runs out of steps may have up to 50 meV left. The size correction (after Kumagai and Oba) uses a static permittivity of 7.1 to 9.3 by axis.", "VASP then ran HSE06 on four of the defect's structures and on the perfect cell, with the atoms held. Those are the states that were stable in r²SCAN or might become so, with any other spin that lay lowest in PBEsol but that neither of the two could hold, and the hybrid hasn't tested any other charge. The valence-band top is the perfect cell's highest level, moved by r²SCAN's step from its k-point to the true top, and the gap of 7.4 eV is HSE06's by our DFT code.", "Only the nearest neighbours are listed, so longer bonds may be left out.", "The remaining notes are on the crystal's structure and ground state.", "The gap in r²SCAN is typically 20 to 30% too narrow, by our tests."], "caution": "Some of these results are doubtful; see the notes after them.", "values": {"host_band_gap_eV": 7.39, "stable_charges": [0, -1, -2], "transition_levels": [{"charges": "0/-1", "above_valence_band_eV": 2.53, "below_conduction_band_eV": 4.87}, {"charges": "-1/-2", "above_valence_band_eV": 4.55, "below_conduction_band_eV": 2.84}]}, "structure": {"cell": {"a": 7.902, "b": 4.974, "c": 7.658, "beta": 94.73}, "sites": [["Ba", "2a", 0, 0, 0], ["Si", "2c", 0, 0, 0.5], ["P", "4i", 0.3658, 0, 0.6909], ["O", "4i", 0.2171, 0, 0.5524], ["O", "4i", 0.3203, 0, 0.8793], ["O", "8j", 0.0233, 0.2478, 0.3348]], "relaxed_in": "r²SCAN", "starting_structure": "a calculated one from the Open Quantum Materials Database"}, "ground_state": {"method": "r²SCAN", "program": "our DFT code", "energy_above_hull_meV_per_atom": 0, "magnetic_order": "none"}, "notes_on_the_results": {"notes": ["As the Fermi level rises through the gap, the defect's charge goes from 0 to −1, then −2. (0/−1) lies 2.53 eV above the valence-band top and 4.87 eV below the conduction-band bottom. (−1/−2) lies 4.55 eV above the valence-band top and 2.84 eV below the conduction-band bottom. No positive state was found to be stable in the gap.", "Counting from the valence-band top, the study from r²SCAN's energies, in the same gap, has (0/−1) at 3.27 eV; (−1/−2) at 4.95 eV.", "At a charge of 0, with three unpaired electrons and 96% of the atoms' spin on one Mn, it has 6 O at 1.82 to 1.88 Å, where Si had 6 O at 1.73 to 1.79 Å. At a charge of −1, with four unpaired electrons and 96% of the atoms' spin on one Mn, it has 6 O at 1.84 to 2.03 Å, where Si had 6 O at 1.73 to 1.79 Å. At a charge of −2, with five unpaired electrons and 96% of the atoms' spin on one Mn, it has 6 O at 1.97 to 2.14 Å, where Si had 6 O at 1.73 to 1.79 Å.", "In HSE06 some of the charge is in a band at a charge of +3, so that state is left out.", "At a charge of −3 at least one starting structure didn't settle, or rearranged the whole cell, and is left out. Where Mn has a partly filled d or f shell, its levels are less sure, since its structures and spins come from semilocal functionals, and a hybrid too can misplace such a shell.", "HSE06 often makes so wide a gap too narrow, by a few tenths of an eV or, in the widest, by over 2 eV, so levels may lie further from one edge or both than is given, and one just inside the true gap may be missed."]}, "run_times": {"this_property": ["Our DFT code, r²SCAN single point (12 atoms, 64 k-points): 7 s on 4 vCPUs (AMD EPYC).", "Our DFT code, HSE06 single point with band energies (12 atoms, 36 k-points, bands at 2 k-points): 30 s on 16 vCPUs (AMD EPYC).", "Our DFT code, r²SCAN single point with band energies (12 atoms, 147 k-points, bands at 4 k-points): 12 s on 4 vCPUs (AMD EPYC).", "Our DFT code, r²SCAN DFPT Γ-point phonons, permittivity and Born charges with their ground state (12 atoms, 64 k-points, further k-points of its own for the field's response): 18 s on 16 vCPUs (AMD EPYC).", "pydefect, finite-size charge corrections, 45 runs: 2 to 4 s each on 4 vCPUs (AMD EPYC), summing to 1.8 min.", "Its runs, timed or not, include those on the perfect crystal, and the semilocal search for the defect's structures."]}}